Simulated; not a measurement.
{"formula": "Cs3NaU3Se8", "space_group": "R-3m", "property": "refractive index and optical absorption", "method": {"name": "r²SCAN+rVV10 by independent particles, moved to HSE06's gap, without excitons, local fields, phonons or spin–orbit coupling", "program": "dft", "known_error": "We have no test on magnets, and in our tests on 54 other crystals with direct gaps over 1.2 eV, it missed the refractive index measured below the gap by 3% on average."}, "notes": ["Spin–orbit coupling, which is left out, splits a partly filled f shell, and may change the gap and this spectrum markedly.", "The onsets share the error of HSE06's gap. We have no test on such magnets, and in our tests on four magnetic dioxides of actinides HSE06 missed the measured gap by 0.3 eV on average.", "Coordinates of k are in the reciprocal axes of the conventional cell.", "The remaining notes are on the crystal's structure and ground state.", "A partly filled 5f shell has several states in r²SCAN, and a calculation can end in one that is up to 0.1 eV per atom above the lowest, with another gap and another ranking of the magnetic orders.", "The ground state's moments on uranium are the spins alone, without the orbital moments that spin–orbit coupling brings. The real moments on uranium, and their order, may be quite different, or they may vanish.", "r²SCAN puts the filled 5f levels of uranium too high and the empty ones too low, so the real gap may be much wider than r²SCAN's.", "r²SCAN+rVV10 can choose the wrong magnetic order, or give one to a crystal that really has none."], "caution": "Some of these results are doubtful; see the notes after them.", "structure": {"cell": {"a": 8.464, "c": 24.908}, "sites": [["Cs", "9d", 0.5, 0, 0.5], ["Na", "3a", 0, 0, 0], ["U", "9e", 0.5, 0, 0], ["Se", "6c", 0, 0, 0.2706], ["Se", "18h", 0.1558, 0.8442, 0.6051]], "relaxed_in": "r²SCAN+rVV10", "starting_structure": "a calculated one from the Alexandria database"}, "values": {"refractive_index_at_long_wavelengths": 2.3, "electronic_permittivity": 5.31, "refractive_index_at_589_nm": 2.72, "refractive_index_at_589_nm_by_polarisation": {"across c": 2.96, "along c": 2.15}, "birefringence_at_long_wavelengths": 0.343, "birefringence_at_589_nm": 0.817, "abbe_number": null, "onset_of_direct_absorption_at_1_per_μm_eV": 2.34, "onset_above_band_gap_eV": 0.09, "onset_of_direct_absorption_at_10_per_μm_eV": 2.39, "direct_absorption_at_589_nm_per_μm": 0, "efficiency_of_an_ideal_solar_cell_0.5_μm_thick_by_direct_absorption_percent": 15.1}, "ground_state": {"method": "r²SCAN+rVV10", "program": "dft", "energy_above_hull_meV_per_atom": 17, "magnetic_order": "ferromagnetic", "kind_of_order_is_decided_in_this_method": false}, "notes_on_the_results": {"notes": ["Every transition is moved up by 1.72 eV, which makes the least direct gap 2.32 eV, as in HSE06. The band gap in HSE06 is 2.25 eV, and without phonons nothing is absorbed between the two.", "The transition across r²SCAN+rVV10's least direct gap, at a point near k = (0.35, 0.34, 0.14), is forbidden or nearly so: its Kane energy 2|p|²/m is under 0.01 eV. The first transition at that point whose mean Kane energy is 1 eV or more lies 2.60 eV higher. But absorption is strong just above that gap, so the transition across the least direct gap doesn't describe the edge.", "Some polarisation reaches 1 per μm at 2.33 eV, and at 2.90 eV all of them do, a spread of 0.56 eV. By axis, it is first reached at 2.33 eV across c and 2.90 eV along c.", "Up to 9 eV, the mean ε₂, smoothed by 0.1 eV, has peaks of 7.6 at 2.5 eV, 1.8 at 3.7 eV and 5.4 at 5.1 eV.", "The mean index doesn't rise from 656 nm to 486, where it is 2.56 and 1.87, so it has no Abbe number.", "Sunlight (AM1.5G) offers 9.7 mA/cm² above the band gap of 2.25 eV, of which a film 500 nm thick on a mirror, with no reflection at its front, absorbs 8.4 by direct transitions. With only the radiative loss of a perfect absorber with that gap, a film's efficiency would be 15.1%. That is as uncertain as the absorption near the edge.", "The shift exceeds the gap that it corrects, so the strength of the absorption near the edge is uncertain. Where that absorption is strong, the index is uncertain too, even at long wavelengths. In a magnet one shift for all transitions is crude, and those within an ion's own shell, which colour many such crystals, are missing. With uranium, spin–orbit coupling could lower the edge by anything from almost nothing to about 1.2 eV, and no value from this spectrum is corrected for that. If p, d or f levels of uranium form a band edge, spin–orbit coupling mixes them, which can brighten a weak or forbidden transition, though not one that parity forbids, and can shrink the spread between polarisations. r²SCAN+rVV10 misplaces the f levels of uranium, so the transitions from or to them are unreliable.", "The remaining notes are on the crystal's structure and ground state.", "The magnetic order is undecided, since the lowest states are too close to rank with confidence."]}, "run_times": {"this_property": ["HSE06 single point with band energies (15 atoms, 16 k-points, bands at 4 k-points, spin-polarised): 5.5 min on 16 vCPUs (AMD EPYC).", "PBEsol+U single point, 2 runs (15 atoms, 9 k-points, spin-polarised): 11 to 36 s each on 4 vCPUs (AMD EPYC).", "PBEsol+U search for the lowest filling of the orbitals (15 atoms, 9 k-points, spin-polarised, light settings): 6.3 min on 4 vCPUs (AMD EPYC).", "HSE06 single point with band energies, with its SCF unconverged, 2 runs (15 atoms, 16 k-points, bands at 4 k-points, spin-polarised): 72 s to 2.2 min each on 32 vCPUs (AMD EPYC).", "r²SCAN+rVV10 single point with independent-particle optics, 2 runs (15 atoms, 98 k-points, spin-polarised): 51 s (1 k-point for the optics, 62 empty bands) and 6.2 min (124 empty bands, k·p interpolation between the k-points) on 16 vCPUs (AMD EPYC).", "Together these used 5.7 vCPU-hours."]}}